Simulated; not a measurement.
{"formula": "FrCoVF6", "space_group": "C2/m", "property": "electric field gradients and quadrupole couplings", "method": {"name": "r²SCAN+U (U = 2.3 eV on Co and 1 eV on V)", "program": "dft", "known_error": "In our tests on 74 crystals, none a known magnet or with a U, 83 quadrupole couplings lay typically 10% from the measured ones, but small ones can be far off, and in four salts with nearly degenerate d orbitals Fe's Mössbauer splittings were mostly 1.6 to 3 times too large."}, "notes": ["The gradients are for atoms at rest. Vzz is the tensor's principal value of largest size. A coupling is the size of eQVzz/h, for the isotope's tabulated quadrupole moment Q (Stone, IAEA, INDC(NDS)-0833, 2021). A site's number counts its element's sites in the structure's order.", "We haven't compared a gradient at Fr with measurement, so the known error doesn't cover it.", "The gradients are those of the magnetic state, whose order, uneven filling of the orbitals or slight distortion can give a site a gradient or an asymmetry that the structure's symmetry forbids. Where it makes a site's atoms differ, the largest is given. An NQR line leaves out the hyperfine field of that order, which would split it.", "The values leave out spin–orbit coupling.", "The remaining notes are on the crystal's structure and ground state.", "Nearly all the compounds of Fr from which the hull is built are copies of like elements' compounds, so a missing competing phase is likelier than usual.", "In our tests on five chlorides and bromides, the gap in r²SCAN with a U was up to 1.5 eV too narrow. We have tested no fluoride, whose gap may be several eV too narrow.", "r²SCAN+U can choose the wrong magnetic order, or give one to a crystal that really has none.", "With a U, an order of the d orbitals can distort a crystal far more than it really does."], "caution": "The crystal's structure or ground state is in some doubt; see the notes after the results.", "structure": {"cell": {"a": 12.878, "b": 7.361, "c": 7.492, "beta": 125.45}, "sites": [["Fr", "4i", 0.3782, 0, 0.631], ["Co", "4e", 0.25, 0.25, 0], ["V", "2a", 0, 0, 0], ["V", "2c", 0, 0, 0.5], ["F", "4i", 0.0645, 0, 0.3144], ["F", "4i", 0.3233, 0, 0.0681], ["F", "8j", 0.1224, 0.1856, 0.0711], ["F", "8j", 0.1224, 0.1857, 0.6738]], "relaxed_in": "r²SCAN+U (U = 2.3 eV on Co and 1 eV on V)", "starting_structure": "a guess, made by putting other elements into another crystal's structure, with its cell estimated from like compounds, by learned potentials and a fit to DFT's volumes"}, "values": {"sites": {"Fr": {"Vzz_1e21_V_per_m2": -2.03, "asymmetry": 0.51}, "Co": {"Vzz_1e21_V_per_m2": 8.97, "asymmetry": 0.55, "isotope": "59Co", "quadrupole_coupling_size_MHz": 91.1, "highest_NQR_line_MHz": 18.9}, "V1": {"Vzz_1e21_V_per_m2": -8.25, "asymmetry": 0.16, "Vzz_axis": "towards a neighbouring F", "isotope": "51V", "quadrupole_coupling_size_MHz": 10.4, "highest_NQR_line_MHz": 2.22}, "V2": {"Vzz_1e21_V_per_m2": -8.16, "asymmetry": 0.22, "Vzz_axis": "at 82° to its shortest bond (to F)", "isotope": "51V", "quadrupole_coupling_size_MHz": 10.3, "highest_NQR_line_MHz": 2.19}, "F1": {"Vzz_1e21_V_per_m2": 8.45, "asymmetry": 0.37}, "F2": {"Vzz_1e21_V_per_m2": 7.15, "asymmetry": 0.15}, "F3": {"Vzz_1e21_V_per_m2": 7.21, "asymmetry": 0.32}, "F4": {"Vzz_1e21_V_per_m2": 7.31, "asymmetry": 0.36}}}, "ground_state": {"method": "r²SCAN+U", "program": "dft", "energy_above_hull_meV_per_atom": 0, "magnetic_order": "ferrimagnetic"}, "notes_on_the_results": {"notes": ["By Löwdin's projections, V1's d orbitals hold 3.08 electrons, and dxy + dx²−y² − (dxz + dyz)/2 − dz² is −0.73, with z along the axis of Vzz; V2's d orbitals hold 3.08 electrons, and dxy + dx²−y² − (dxz + dyz)/2 − dz² is −0.71, with z along the axis of Vzz. These counts move charge from anions to cations, so they compare only between sites with like neighbours, and to about 0.03 electron. A positive imbalance makes Vzz more positive, but uneven p orbitals, which aren't counted, often outweigh it.", "The remaining notes are on the crystal's structure and ground state.", "The crystal's relaxation began in space group Imma with 18 atoms in the primitive cell, and didn't keep that symmetry.", "The electrons with a U may settle in several states, and this is the lowest that a search found in this cell."]}, "run_times": {"this_property": ["r²SCAN+U single point with electric field gradients (18 atoms, 128 k-points, spin-polarised): 34 s on 16 vCPUs (Intel Xeon).", "r²SCAN+U single point (18 atoms, 128 k-points, spin-polarised): 70 s on 16 vCPUs (Intel Xeon).", "Together these used 28 vCPU-minutes."]}}